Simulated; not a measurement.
{"formula": "HfSnO4", "space_group": "I4_1/a", "property": "effective masses", "method": {"name": "r²SCAN without spin–orbit coupling or phonons, as the bare bands' conductivity masses, averaged over each edge's carriers at 300 K", "program": "The DFT code and BoltzTraP2 26.3.1", "known_error": "We have no test on bands as narrow as its holes', whose masses depend strongly on the functional, and whose real carriers often hop as small polarons, while in our tests the electrons' masses of 12 semiconductors were 8% off HSE06's."}, "notes": ["A carrier's mass is the harmonic mean over directions.", "The distance to the next band is the least at one k-point, among the states within 0.1 eV of the edge.", "Coordinates of k are in the reciprocal axes of the conventional cell.", "The remaining notes are on the crystal's structure and ground state.", "The gap in r²SCAN is typically 20 to 30% too narrow, by our tests."], "values": {"electron_mass_mₑ": 0.43, "electron_masses_by_direction_mₑ": {"in the ab plane": 0.4, "along c": 0.5}, "electron_density_of_states_mass_mₑ": 0.42, "effective_density_of_conduction_states_at_300_K_per_cm3": 6.8e+18, "conduction_bottom_at": "Γ", "distance_to_the_next_conduction_band_eV": 1.52, "hole_mass_mₑ": 3.6, "hole_masses_by_direction_mₑ": {"in the ab plane": 4.8, "along c": 2.3}, "hole_density_of_states_mass_mₑ": 7.5, "effective_density_of_valence_states_at_300_K_per_cm3": 5.2e+20, "valence_top_at": "zone-boundary point k = (0, 0, 1)", "distance_to_the_next_valence_band_eV": 0.0}, "structure": {"origin_choice": 2, "cell": {"a": 5.071, "c": 10.563}, "sites": [["Hf", "4a", 0, 0.25, 0.125], ["Sn", "4b", 0, 0.25, 0.625], ["O", "16f", 0.2072, 0.02, 0.2832]], "relaxed_in": "r²SCAN", "starting_structure": "a calculated one from the Open Quantum Materials Database"}, "ground_state": {"method": "r²SCAN", "program": "dft", "energy_above_hull_meV_per_atom": 88, "magnetic_order": "none"}, "notes_on_the_results": {"notes": ["The valence band comes within 0.02 eV of its top at Γ too.", "Two bands meet at the valence top, to within 5 meV.", "The remaining notes are on the crystal's structure and ground state.", "Another structure of this formula, one from Alexandria in space group I4_1md, lies 38 meV per atom below the crystal."]}, "run_times": {"this_property": ["r²SCAN single point with band energies, 2 runs (12 atoms, 75 k-points): 8 s (bands at 24 k-points) and 12 s (bands at 67 k-points) on 4 vCPUs (AMD EPYC).", "r²SCAN single point with band energies, 4 runs (12 atoms, 75 k-points): from 9 s to 16 s (both of those: bands at 320 k-points) on 16 vCPUs (AMD EPYC), summing to 45 s.", "BoltzTraP2, band interpolation and Boltzmann transport (12 atoms, 5 bands, 605 irreducible k-points): 34 s on 4 vCPUs (AMD EPYC).", "Together these used 16 vCPU-minutes."]}}